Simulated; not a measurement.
{"formula": "V2P", "space_group": "Pnma", "property": "pair of antisites", "of": {"defect": "P and V on each other's sites", "charge": 0}, "method": {"name": "r²SCAN supercell, relaxed in a fixed cell", "program": "dft", "known_error": "It wasn't checked against measurement; in our tests larger cells changed it by up to 0.52 eV, and may change it by more where the two atoms aren't neighbours or leave their sites."}, "notes": ["Two nearby atoms of unlike elements, from among P and V, were exchanged in a supercell of 72 atoms that repeats every 9.7 Å, and all atoms were relaxed in the fixed cell.", "An element's sites are numbered in the order in which the structure lists them."], "caution": "The crystal's structure or ground state is in some doubt; see the notes after the results.", "structure": {"cell": {"a": 6.128, "b": 3.264, "c": 7.526}, "sites": [["V", "4c", 0.0425, 0.25, 0.168], ["V", "4c", 0.1393, 0.25, 0.5584], ["P", "4c", 0.251, 0.25, 0.8581]], "relaxed_in": "r²SCAN", "starting_structure": "a calculated one from the Materials Project"}, "values": {"energy_to_exchange_two_nearby_atoms_eV": 4.53}, "ground_state": {"method": "r²SCAN", "program": "dft", "energy_above_hull_meV_per_atom": 0, "magnetic_order": "none"}, "notes_on_the_results": {"notes": ["The cheapest pair is P–V1 (2.44 Å), whose exchange takes 4.53 eV.", "The mean distance to the atoms that were nearest to each site goes from 2.42 to 2.55 Å with V on P's site (1 P and 7 V, which end at 2.22 to 2.88 Å) and from 2.56 to 2.59 Å with P on V1's site (3 V and 4 P, which end at 2.22 to 3.22 Å). Those atoms are each site's nearest before the swap, and needn't be so afterwards. The distances that shorten by 0.4 Å or more, to under 3.6 Å, are 1 P–V from 3.05 to 2.36 Å, 2 P–V from 3.03 to 2.55 Å, 1 V–V from 3.80 to 3.25 Å, 1 P–V from 3.47 to 2.95 Å, 1 V–V from 4.03 to 3.57 Å and 1 P–P from 4.34 to 3.59 Å. One P atom moves by 1.0 Å.", "A learned potential (PET-OMat) gave DFT its first guesses, and found no other low minimum by pushing the atoms around this pair, leaving aside any in which it goes back. Also relaxed: P–V2 (2.32 Å) from a pushed guess, 0.31 eV higher; P–V2 (2.32 Å) from its first guess, 0.40 eV higher; P–V1 (2.66 Å), 0.42 eV higher; P–V2 (2.36 Å), 0.62 eV higher; P–V2 (2.46 Å), 0.80 eV higher; P–V1 (2.51 Å), 0.94 eV higher. That comparison is only on the relaxation's coarser k-points. The relaxation kept any symmetry that the pair has, which may be all that stops its atoms from going back.", "The remaining notes are on the crystal's structure and ground state.", "Learned potentials relaxed some other structures of this formula and put them higher, and DFT didn't calculate them, so one may still be lower."]}, "run_times": {"this_property": ["The learned potential PET-OMat, relaxations of a supercell with an antisite pair (72 atoms, 6 defect positions): 55 s on 16 vCPUs (AMD EPYC).", "r²SCAN relaxation in a fixed cell, 10 runs (72 atoms, 3×3×3 k-mesh): from 2.5 min (6 steps) to 11 min (spin-polarised, 6 steps) on 16 vCPUs (Intel Xeon), summing to 46 min.", "r²SCAN single point, 13 runs: from 16 s (12 atoms, 900 k-points) to 14 min (72 atoms, 3×3×3 k-mesh, spin-polarised) on 16 vCPUs (Intel Xeon), summing to 89 min.", "r²SCAN single point (12 atoms, 162 k-points): 15 s on 4 vCPUs (Intel Xeon).", "Together these used 36 vCPU-hours.", "Its runs, timed or not, include those on the perfect crystal."]}}